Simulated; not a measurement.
{"formula": "Li2(BF4)F", "space_group": "I4_1/amd", "property": "orbital make-up of the electronic states", "method": {"name": "r²SCAN, with Löwdin's projections of the states", "program": "our DFT code", "known_error": "In our tests on 61 crystals, our DFT code and VASP agreed within 0.05 eV on a centre and 1 point on a share nine times in ten, but another choice of orbitals often changes a share by 10 to 60% of itself, and typically moves a centre by 0.1 eV, or by 0.3 for an early metal's d and 0.7 for a metal's p."}, "notes": ["Our DFT code projects the states on free atoms' orbitals, made orthogonal by Löwdin's method, and our own script averages over energy, so counts and shares are approximate.", "A shell's centre is the mean energy of the middle 80% of its filled states, over all its element's atoms, and its marks are the means around their 10% and 90% points. Its count includes its share of the bonds, so a formally empty shell has one too.", "What a shell has below the lowest energy that is counted, as in the 2s bands of N, O and F, is left out, so its count can be short.", "Energies are from the valence-band top, and states are counted down to −12 eV. A shell may have gaps between its marks, so its centre is a mean and needn't be a level. Weight in a distant band can pull a mark far out, and the centre too.", "The shares of the highest filled and the lowest empty state are means over any states that are degenerate with them. Those within 0.3 eV can differ, since a flatter band nearby can outweigh that state.", "The remaining notes are on the crystal's structure and ground state.", "The gap of a halide in r²SCAN is typically 25 to 35% too narrow, by our tests."], "caution": "Some of these results are doubtful; see the notes after them.", "values": {"filled_shells": {"B 2p": {"electrons_per_atom": 0.8, "centre_eV": -5.75, "lower_mark_eV": -6.0, "upper_mark_eV": -4.6}, "F 2p": {"electrons_per_atom": 5.6, "centre_eV": -2.79, "lower_mark_eV": -6.2, "upper_mark_eV": -0.2}}, "shares_within_0.3_eV_of_the_valence_band_top_percent": {"F 2p": 98, "the rest": 2}, "shares_within_0.3_eV_of_the_conduction_band_bottom_percent": {"F 2p": 1, "the rest": 99}, "shares_of_the_highest_filled_state_percent": {"F 2p": 98, "the rest": 2}, "shares_of_the_lowest_empty_state_percent": {"the rest": 100}}, "structure": {"origin_choice": 2, "cell": {"a": 5.171, "c": 11.841}, "sites": [["Li", "8c", 0, 0, 0], ["B", "4b", 0, 0.25, 0.375], ["F", "4a", 0, 0.75, 0.125], ["F", "16h", 0, 0.0275, 0.3079]], "relaxed_in": "r²SCAN", "starting_structure": "a calculated one from the Materials Project"}, "ground_state": {"method": "r²SCAN", "program": "our DFT code", "energy_above_hull_meV_per_atom": 29, "magnetic_order": "none"}, "notes_on_the_results": {"notes": ["The rest of the states lies in shells that aren't named, such as most elements' outer s, or in no orbital, as between the atoms. At the conduction-band bottom it is so large that the named shells are a poor description. Most metals' empty p shells aren't projected on, so their neighbours' counts and shares take in part of that weight."]}, "run_times": {"this_property": ["Our DFT code, r²SCAN single point with density of states (16 atoms, 6×6×6 k-mesh, 12×12×12 k-mesh for the density of states): 12 s on 16 vCPUs (AMD EPYC)."]}}